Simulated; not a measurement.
{"series": "Permittivity and gap: perovskite BaTiO₃ with 4 M for Ba and 4 Nb for Ti in 8 formula units, with its cations in a quasi-random order, stress-free", "what_changes": "M", "about": "These values are gathered from the members' own records, and the series may have further members that aren't given here. A pair of members is compared in the methods that have both. The methods disagree on it if two put it in opposite orders, each by more than any stated margin, and it's otherwise too close to tell if one is within that margin. Signs are counted likewise. A percentage is null where the mean size is within the margin. Agreement between methods doesn't show that they're right.", "quantities": [{"quantity": "1000 over the mean static permittivity", "methods_and_checks": ["DFT in VASP at 0 K, in small ordered cells, from structures that the learned potential PET-MAD proposed. Each functional has its own relaxations. A ferroelectric cell's permittivity is that of one frozen domain. So a dopant or strain that makes it more polar can lower it here, and yet raise it at room temperature, by bringing the Curie point nearer. No such permittivity has a check against measurements. Of the checks against measurements that bear on such cells, r²SCAN+rVV10 passed 2 and missed 3, as the members' records say. It missed the check of changes with doping and alloying. A doped cell is one arrangement in one shape of cell, either of which can decide the sign of a change."], "members": [{"member": "K", "note": "As the cell repeats, its added K and Nb atoms form an endless network of sites under 4 Å apart. By formal charges, its ions' shifts give a polarisation in µC/cm² of 10.5 in r²SCAN+rVV10, 13.3 in PBEsol and 11.2 in the LDA. Its own record lists a doubt.", "r²SCAN+rVV10": 6.0, "PBEsol": 6.6, "LDA": 8.8}, {"member": "Na", "note": "As the cell repeats, its added Na and Nb atoms form an endless network of sites under 4 Å apart. By formal charges, its ions' shifts give a polarisation in µC/cm² of 24.6 in r²SCAN+rVV10, 23.3 in PBEsol and 21.9 in the LDA. Its own record lists a doubt.", "r²SCAN+rVV10": 12.0, "PBEsol": 11.4, "LDA": 11.4}], "agreement": {"margin": 0.4, "all methods": {"on_each_member's_sign": {"agree": 2, "disagree": 0}, "on_each_pair's_order": {"agree": 1, "disagree": 0}}, "PBEsol against r²SCAN+rVV10": {"on_each_member's_sign": {"agree": 2, "disagree": 0}, "on_each_pair's_order": {"agree": 1, "disagree": 0}, "mean_difference": 0.0, "mean_absolute_difference_as_percent_of_the_mean_size": 6.7, "mean_absolute_difference_in_changes_between_members_as_percent_of_their_mean_size": 20.0}, "LDA against r²SCAN+rVV10": {"on_each_member's_sign": {"agree": 2, "disagree": 0}, "on_each_pair's_order": {"agree": 1, "disagree": 0}, "mean_difference": 1.1, "mean_absolute_difference_as_percent_of_the_mean_size": 18.9, "mean_absolute_difference_in_changes_between_members_as_percent_of_their_mean_size": 56.7}}}, {"quantity": "the permittivity between fields of ±1 MV/cm along the most polarisable axis", "methods_and_checks": ["DFT in VASP at 0 K, in small ordered cells, from structures that the learned potential PET-MAD proposed. Each functional has its own relaxations. Of the checks against measurements that bear on such cells, r²SCAN+rVV10 passed none and missed 1, as the members' records say. A doped cell is one arrangement in one shape of cell, either of which can decide the sign of a change."], "members": [{"member": "K", "note": "As the cell repeats, its added K and Nb atoms form an endless network of sites under 4 Å apart. Its own record lists a doubt.", "r²SCAN+rVV10": 110.0, "PBEsol": 111.0, "LDA": 129.0}, {"member": "Na", "note": "As the cell repeats, its added Na and Nb atoms form an endless network of sites under 4 Å apart. The field switches it in PBEsol and the LDA. Its own record lists a doubt.", "r²SCAN+rVV10": 116.0, "PBEsol": 231.0, "LDA": 211.0}], "agreement": {"margin": 3.5, "all methods": {"on_each_member's_sign": {"agree": 2, "disagree": 0}, "on_each_pair's_order": {"agree": 1, "disagree": 0}}, "PBEsol against r²SCAN+rVV10": {"on_each_member's_sign": {"agree": 2, "disagree": 0}, "on_each_pair's_order": {"agree": 1, "disagree": 0}, "mean_difference": 58.0, "mean_absolute_difference_as_percent_of_the_mean_size": 51.3, "mean_absolute_difference_in_changes_between_members_as_percent_of_their_mean_size": 1900.0}, "LDA against r²SCAN+rVV10": {"on_each_member's_sign": {"agree": 2, "disagree": 0}, "on_each_pair's_order": {"agree": 1, "disagree": 0}, "mean_difference": 57.0, "mean_absolute_difference_as_percent_of_the_mean_size": 50.4, "mean_absolute_difference_in_changes_between_members_as_percent_of_their_mean_size": 1266.7}}}, {"quantity": "the gap, in eV", "methods_and_checks": ["DFT in VASP at 0 K, in small ordered cells, from structures that the learned potential PET-MAD proposed. Each functional has its own relaxations, but for the hybrids and any G₀W₀, which are on the r²SCAN+rVV10 structures. Of the checks against measurements that bear on such cells, HSE06 passed 1 and missed none, as the members' records say. A doped cell is one arrangement in one shape of cell, either of which can decide the sign of a change."], "members": [{"member": "K", "note": "As the cell repeats, its added K and Nb atoms form an endless network of sites under 4 Å apart. Its own record lists a doubt.", "r²SCAN+rVV10": 2.07, "PBEsol": 1.66, "LDA": 1.55, "HSE06": 3.06, "dielectric-dependent hybrid": 3.16}, {"member": "Na", "note": "As the cell repeats, its added Na and Nb atoms form an endless network of sites under 4 Å apart. Its own record lists a doubt.", "r²SCAN+rVV10": 2.19, "PBEsol": 1.77, "LDA": 1.71, "HSE06": 3.18, "dielectric-dependent hybrid": 3.3}], "agreement": {"margin": 0.02, "all methods": {"on_each_member's_sign": {"agree": 2, "disagree": 0}, "on_each_pair's_order": {"agree": 1, "disagree": 0}}, "PBEsol against r²SCAN+rVV10": {"on_each_member's_sign": {"agree": 2, "disagree": 0}, "on_each_pair's_order": {"agree": 1, "disagree": 0}, "mean_difference": -0.415, "mean_absolute_difference_as_percent_of_the_mean_size": 19.5, "mean_absolute_difference_in_changes_between_members_as_percent_of_their_mean_size": 8.3}, "LDA against r²SCAN+rVV10": {"on_each_member's_sign": {"agree": 2, "disagree": 0}, "on_each_pair's_order": {"agree": 1, "disagree": 0}, "mean_difference": -0.5, "mean_absolute_difference_as_percent_of_the_mean_size": 23.5, "mean_absolute_difference_in_changes_between_members_as_percent_of_their_mean_size": 33.3}, "HSE06 against r²SCAN+rVV10": {"on_each_member's_sign": {"agree": 2, "disagree": 0}, "on_each_pair's_order": {"agree": 1, "disagree": 0}, "mean_difference": 0.99, "mean_absolute_difference_as_percent_of_the_mean_size": 46.5, "mean_absolute_difference_in_changes_between_members_as_percent_of_their_mean_size": 0.0}, "dielectric-dependent hybrid against r²SCAN+rVV10": {"on_each_member's_sign": {"agree": 2, "disagree": 0}, "on_each_pair's_order": {"agree": 1, "disagree": 0}, "mean_difference": 1.1, "mean_absolute_difference_as_percent_of_the_mean_size": 51.6, "mean_absolute_difference_in_changes_between_members_as_percent_of_their_mean_size": 16.7}}}]}